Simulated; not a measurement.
{"formula": "Cu2NiSn", "space_group": "Pmmn", "property": "Mössbauer parameters", "of": {"nucleus": "119Sn"}, "method": {"name": "r²SCAN", "program": "dft", "known_error": "In our tests its isomer shifts missed 27 measured ones by 0.12 mm/s on average, and its splittings were typically a quarter off, and too large for tin(II)."}, "notes": ["The parameters are for atoms at rest. Velocities are for the γ ray of 23.87 keV. The splitting has the sign of eQVzz, for the excited level's tabulated quadrupole moment Q of −132 mb (Stone, IAEA, INDC(NDS)-0833, 2021).", "The isomer shift is against CaSnO₃ or SnO₂, from the density at the nucleus by a straight line that is fitted to the measured shifts of 27 sites. How well it ranks similar crystals hasn't been tested.", "Spin–orbit coupling is left out, which can move the gradients at and beside Sn. In our tests it moved some heavy elements' by next to nothing, and Bi's in Bi₂Se₃ by over half."], "structure": {"origin_choice": 2, "cell": {"a": 4.292, "b": 5.239, "c": 4.768}, "sites": [["Cu", "4e", 0.25, 0.0011, 0.1451], ["Ni", "2a", 0.25, 0.25, 0.6673], ["Sn", "2b", 0.25, 0.75, 0.6472]], "relaxed_in": "r²SCAN", "starting_structure": "a calculated one from the Open Quantum Materials Database"}, "values": {"sites": {"Sn": {"isomer_shift_mm_per_s": 1.45, "quadrupole_splitting_mm_per_s": -0.34, "Vzz_1e21_V_per_m2": 4.05, "asymmetry": 0.02, "Vzz_axis": "along c"}}}, "ground_state": {"method": "r²SCAN", "program": "dft", "energy_above_hull_meV_per_atom": 88, "magnetic_order": "none"}, "notes_on_the_results": {"notes": ["By Löwdin's projections, Sn's valence shell holds 1.48 s and 3.29 p electrons, of which the p orbital along the axis of Vzz holds 1.10 electrons, and the two across it 1.10 each on average. These counts move charge from anions to cations, so they compare only between sites with like neighbours, and to about 0.03 electron. In our tests an imbalance of under 0.2 electron followed the gradient poorly. In a few test crystals an s electron was worth about +3.6 mm/s of shift, and a p electron −0.4."]}, "run_times": {"this_property": ["r²SCAN single point with electric field gradients, 2 runs (8 atoms): 16 s (1,760 k-points) and 26 s (3,696 k-points) on 16 vCPUs (AMD EPYC).", "r²SCAN single point (8 atoms, 864 k-points): 45 s on 4 vCPUs (AMD EPYC).", "Together these used 14 vCPU-minutes."]}}